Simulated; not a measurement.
{"formula": "Ba3Nb2O2(PO4)4", "space_group": "P-1", "property": "elastic stiffness", "method": {"name": "r²SCAN, from the stresses under strains of about 1% with the atoms relaxed, at 0 K", "program": "dft", "known_error": "In our tests of r²SCAN on semiconductors and insulators without moments, the bulk modulus was typically 6% from the measured one (167 crystals), and the shear modulus 4%, mostly too high (57)."}, "notes": ["The constants are the independent ones, in Voigt's notation, with x along a and y in the plane of a and b.", "The first three moduli are a polycrystal's, as Hill's means of Reuss's and Voigt's bounds, and they give the sound speeds and the Debye temperature. The hydrostatic bulk modulus is a single crystal's, in the limit of zero pressure. The minimum conductivity is Cahill's estimate of what vibrations alone would carry in the same solid fully disordered, at high temperature, and isn't the crystal's.", "An elastically stable crystal can still have unstable vibrations.", "The remaining notes are on the crystal's structure and ground state.", "In a wide-gap oxide of Ti, V, Nb, Ta, Mo or W, the gap in r²SCAN is typically 0 to 15% below the measured edge of absorption, by our tests."], "caution": "Some of these results are doubtful; see the notes after them.", "structure": {"cell": {"a": 4.943, "b": 8.986, "c": 9.564, "alpha": 87.42, "beta": 79.97, "gamma": 78.92}, "sites": [["Ba", "1a", 0, 0, 0], ["Ba", "2i", 0.5056, 0.7706, 0.4067], ["Nb", "2i", 0.2339, 0.6162, 0.7714], ["P", "2i", 0.2034, 0.6306, 0.1396], ["P", "2i", 0.3188, 0.1232, 0.2793], ["O", "2i", 0.034, 0.7525, 0.2406], ["O", "2i", 0.0462, 0.1871, 0.2169], ["O", "2i", 0.0652, 0.4902, 0.1396], ["O", "2i", 0.249, 0.0676, 0.4304], ["O", "2i", 0.232, 0.5691, 0.5956], ["O", "2i", 0.2558, 0.6919, 0.9878], ["O", "2i", 0.4677, 0.2608, 0.2865], ["O", "2i", 0.4881, 0.5718, 0.1913], ["O", "2i", 0.4935, 0.0011, 0.1797]], "relaxed_in": "r²SCAN", "starting_structure": "a measured one from the Crystallography Open Database"}, "values": {"bulk_modulus_GPa": 54.4, "shear_modulus_GPa": 24.8, "young_modulus_GPa": 64.6, "poisson_ratio": 0.3, "elastically_stable": true, "elastic_constants_GPa": {"C11": 97.9, "C12": 36.7, "C13": 29.7, "C22": 102, "C23": 45.3, "C33": 94.0, "C44": 21.2, "C55": 25.4, "C66": 35.6, "C14": -7.0, "C15": 9.9, "C16": -15.2, "C24": 0.0, "C25": 5.5, "C26": -20.2, "C34": 0.5, "C35": 4.9, "C36": 0.1, "C45": 10.6, "C46": 5.4, "C56": -4.1}, "density_g_per_cm3": 4.08, "hydrostatic_bulk_modulus_GPa": 51.3, "bulk_modulus_bounds_GPa": [51.3, 57.5], "shear_modulus_bounds_GPa": [21.0, 28.6], "universal_anisotropy_index": 1.9, "bulk_over_shear_modulus": 2.19, "young_moduli_along_x_y_z_GPa": [73.0, 65.8, 68.2], "linear_compressibilities_along_x_y_z_per_TPa": [8.16, 5.77, 5.59], "longitudinal_sound_speed_km_per_s": 4.63, "transverse_sound_speed_km_per_s": 2.47, "mean_sound_speed_km_per_s": 2.75, "debye_temperature_K": 331, "minimum_lattice_thermal_conductivity_W_per_m_K": 0.87}, "ground_state": {"method": "r²SCAN", "program": "dft", "energy_above_hull_meV_per_atom": 0, "magnetic_order": "none"}, "notes_on_the_results": {"notes": ["The crystal is so anisotropic that its polycrystal's shear modulus, and what follows from that, is only a rough guide."]}, "run_times": {"this_property": ["r²SCAN relaxation in a fixed cell for the elastic constants, 13 runs (27 atoms, 54 k-points): from 22 s (4 steps) to 42 s (8 steps) on 16 vCPUs (AMD EPYC), summing to 7.7 min."]}}